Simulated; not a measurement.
{"formula": "C9H5N3S", "space_group": "P-1", "property": "orbital make-up of the electronic states", "method": {"name": "r²SCAN+rVV10, with Löwdin's projections of the states", "program": "our DFT code", "known_error": "In our tests on 61 crystals, our DFT code and VASP agreed within 0.05 eV on a centre and 1 point on a share nine times in ten, but another choice of orbitals often changes a share by 10 to 60% of itself, and typically moves a centre by 0.1 eV, or by 0.3 for an early metal's d and 0.7 for a metal's p."}, "notes": ["Our DFT code projects the states on free atoms' orbitals, made orthogonal by Löwdin's method, and our own script averages over energy, so counts and shares are approximate.", "A shell's centre is the mean energy of the middle 80% of its filled states, over all its element's atoms, and its marks are the means around their 10% and 90% points. Its count includes its share of the bonds, so a formally empty shell has one too.", "What a shell has below the lowest energy that is counted, as in the 2s bands of N, O and F, is left out, so its count can be short.", "Energies are from the valence-band top, and states are counted down to −12 eV. A shell may have gaps between its marks, so its centre is a mean and needn't be a level. Weight in a distant band can pull a mark far out, and the centre too.", "The shares of the highest filled and the lowest empty state are means over any states that are degenerate with them. Those within 0.3 eV can differ, since a flatter band nearby can outweigh that state.", "The rest of the states lies in shells that aren't named, such as most elements' outer s, or in no orbital, as between the atoms.", "The remaining notes are on the crystal's structure and ground state.", "In a crystal of molecules, the gap in r²SCAN+rVV10 was typically 35 to 45% narrower than by G₀W₀ in our tests."], "structure": {"cell": {"a": 6.747, "b": 7.408, "c": 8.592, "alpha": 102.68, "beta": 100.8, "gamma": 107.22}, "sites": [["C", "2i", 0.0162, 0.4976, 0.1975], ["C", "2i", 0.0321, 0.9189, 0.7072], ["C", "2i", 0.054, 0.722, 0.4565], ["C", "2i", 0.1491, 0.6385, 0.3413], ["C", "2i", 0.1645, 0.8653, 0.6115], ["C", "2i", 0.1742, 0.3444, 0.582], ["C", "2i", 0.293, 0.4907, 0.7343], ["C", "2i", 0.3865, 0.9651, 0.6924], ["C", "2i", 0.4193, 0.0899, 0.8453], ["H", "2i", 0.084, 0.4291, 0.1063], ["H", "2i", 0.3231, 0.6807, 0.3684], ["H", "2i", 0.4683, 0.5449, 0.7634], ["H", "2i", 0.4291, 0.8145, 0.0649], ["H", "2i", 0.5171, 0.9429, 0.6441], ["N", "2i", 0.1845, 0.1483, 0.3368], ["N", "2i", 0.2024, 0.5671, 0.8414], ["N", "2i", 0.2878, 0.2778, 0.4808], ["S", "2i", 0.1845, 0.089, 0.8965]], "relaxed_in": "r²SCAN+rVV10", "starting_structure": "a measured one from the Crystallography Open Database"}, "values": {"filled_shells": {"C 2p": {"electrons_per_atom": 2.7, "centre_eV": -4.94, "lower_mark_eV": -9.5, "upper_mark_eV": -0.8}, "H 1s": {"electrons_per_atom": 0.7, "centre_eV": -5.93, "lower_mark_eV": -9.7, "upper_mark_eV": -3.2}, "N 2p": {"electrons_per_atom": 3.3, "centre_eV": -3.61, "lower_mark_eV": -9.0, "upper_mark_eV": -0.3}, "S 3p": {"electrons_per_atom": 3.8, "centre_eV": -3.33, "lower_mark_eV": -7.2, "upper_mark_eV": -0.6}}, "shares_within_0.3_eV_of_the_valence_band_top_percent": {"N 2p": 43, "C 2p": 37, "S 3p": 6, "H 1s": 1, "the rest": 13}, "shares_within_0.3_eV_of_the_conduction_band_bottom_percent": {"C 2p": 52, "N 2p": 40, "S 3p": 6, "the rest": 3}, "shares_of_the_highest_filled_state_percent": {"N 2p": 59, "C 2p": 19, "S 3p": 1, "H 1s": 1, "the rest": 21}, "shares_of_the_lowest_empty_state_percent": {"C 2p": 54, "N 2p": 35, "S 3p": 8, "the rest": 3}}, "ground_state": {"method": "r²SCAN+rVV10", "program": "our DFT code", "energy_above_hull_meV_per_atom": 299, "magnetic_order": "none"}, "notes_on_the_results": {"notes": ["The remaining notes are on the crystal's structure and ground state.", "Its volume ends 6% smaller than in the measured structure from which it began. The calculation leaves out thermal and zero-point expansion."]}, "run_times": {"this_property": ["Our DFT code, r²SCAN+rVV10 single point with density of states (36 atoms, 48 k-points, 504-point k-mesh for the density of states): 83 s on 16 vCPUs (Intel Xeon)."]}}